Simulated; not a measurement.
{"formula": "CaNi2SiAs", "space_group": "I4mm", "property": "relaxed structure and formation energy", "method": {"name": "r²SCAN", "program": "dft", "known_error": "On compounds other than oxides and halides in our tests, it missed measured formation enthalpies by 0.06 eV per atom and volumes by 1.6% on average. Its competing phases and elements may have used any of our builds. Put on one zero, their energies agreed within 0.13 meV per atom in nine of ten, but about one magnetic run in fifty ended in another state."}, "notes": ["A learned potential took the relaxation's first steps, and DFT finished it. No distortion of lower symmetry was looked for, except any that an order of spins or orbitals brings, so the crystal may be unstable against one.", "The hull is built from a list of measured and predicted phases of these elements, in the same method. Most of those were relaxed by a learned potential and then loosely by DFT, which in a few left the potential's cell as it was.", "In our tests the cohesive energies of 22 transition metals missed by 0.4 eV per atom on average, and a compound carries its elements' errors in proportion.", "The states at the Fermi level are averaged over about 0.1 eV.", "Our list of phases has no other structure of this formula, so none was compared."], "structure": {"cell": {"a": 3.992, "c": 9.776}, "sites": [["Ca", "2a", 0, 0, 0], ["Ni", "4b", 0, 0.5, 0.246], ["Si", "2a", 0, 0, 0.6335], ["As", "2a", 0, 0, 0.3761]], "relaxed_in": "r²SCAN", "before_relaxation": {"source": "a calculated one from the Open Quantum Materials Database", "space_group": "I4mm", "cell": {"a": 4.035, "c": 9.772}, "sites": [["Ca", "2a", 0, 0, 0], ["Ni", "4b", 0, 0.5, 0.2453], ["Si", "2a", 0, 0, 0.6326], ["As", "2a", 0, 0, 0.3755]]}}, "values": {"formation_energy_eV_per_atom": -0.715, "energy_above_hull_meV_per_atom": 118, "cohesive_energy_eV_per_atom": 4.5, "band_gap_eV": 0.0, "states_at_fermi_level_per_eV_per_atom": 0.61, "unenhanced_sommerfeld_coefficient_mJ_per_K2_per_mol_of_atoms": 1.44, "density_g_per_cm3": 5.55, "volume_Å3_per_atom": 15.58, "magnetic_order": "none", "dimensions_of_bonding": 3, "is_polar": true, "nearest_neighbours_Å": {"Ni–Si": 2.28, "Ni–As": 2.37, "Ca–As": 3.07}, "neighbours": {"Ca": "4 As at 3.07 Å, 4 Si at 3.11 Å and 8 Ni (4 at 3.13 and 4 at 3.19 Å) [1 more As at 3.68 Å]", "Ni": "2 Si at 2.28 Å, 2 As at 2.37 Å and 4 Ni at 2.82 Å", "Si": "4 Ni at 2.28 Å, 1 As at 2.52 Å and 4 Ca at 3.11 Å [1 more Ca at 3.58 Å]", "As": "4 Ni at 2.37 Å, 1 Si at 2.52 Å and 4 Ca at 3.07 Å"}, "shortest_distances_of_other_pairs_Å": {"Ca–Ca": 3.99, "Si–Si": 3.99}, "lowest_mixture_of_other_formulas": [{"formula": "Ni2Si", "space_group": "Pnma", "share_of_atoms": 0.6, "formation_energy_eV_per_atom": -0.529, "structure_is_from": "the Materials Project"}, {"formula": "CaAs", "space_group": "P-62m", "share_of_atoms": 0.4, "formation_energy_eV_per_atom": -1.288, "structure_is_from": "the Materials Project"}], "energy_above_that_mixture_meV_per_atom": 118}, "notes_on_the_results": {"notes": ["Through its 4 As, Ca shares edges with 4 Ca, and corners with 4 Ca (Ca–As–Ca 134°). That count leaves out Ni and Si.", "The formation energy is relative to fcc Ca, ferromagnetic fcc Ni, diamond Si and black As (not its usual form).", "No lower state came from starting with parallel or opposed spins. The first, coarse run had moments, which died in the relaxation."]}, "run_times": {"relaxation_and_ground_state": ["The learned potential PET-OMat, first guess at the structure, which DFT may not use (5 atoms): 10 s on 4 vCPUs (Intel Xeon).", "r²SCAN single point, 12 runs: from 5 s (5 atoms, 392 k-points, light settings) to 15 s (10 atoms, 200 k-points, spin-polarised, light settings) on 4 vCPUs, summing to 1.9 min.", "r²SCAN relaxation, 3 runs (5 atoms, 5 steps): from 18 s (1,125 k-points) to 35 s (512 k-points, spin-polarised) on 4 vCPUs, summing to 73 s.", "r²SCAN single point with band energies (5 atoms, 576 k-points, bands at 284 k-points): 16 s on 4 vCPUs (AMD EPYC).", "Together these used 14 vCPU-minutes."]}}